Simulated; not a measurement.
{"series": "Water molecules in amorphous In–Ga–Zn oxides with In:Ga = 2:1", "what_changes": "Zn's share of the cations, and the rate of cooling where the members' names differ in it", "about": "These values are gathered from the members' own records, and the series may have further members that aren't given here. A pair of members is compared in the methods that have both. The methods disagree on it if two put it in opposite orders, each by more than any stated margin, and it's otherwise too close to tell if one is within that margin. Signs are counted likewise. A percentage is null where the mean size is within the margin. Agreement between methods doesn't show that they're right.", "quantities": [{"quantity": "the mean over sites of the formation energy at charge 0, as two hydroxyls, in eV", "methods_and_checks": ["Plane-wave PAW DFT in our DFT code, in periodic amorphous cells of about 72 metal atoms that a learned potential quenched and r²SCAN relaxed. r²SCAN found the structures, and the hybrids are single points there. DD-PBE0 has 1/ε∞ of exact exchange, and HISS is a double range-separated hybrid. Each site is an O that was chosen beside its cell's widest void. \"HSE06, relaxed\" is no single point, but has each structure converged again in HSE06. At each charge DFT relaxed starting structures about the site. Where a first round of those gave a form of the wanted sort, with an even number of electrons, a learned potential proposed more. The lowest form of that sort was taken, which needn't be the lowest in the cell. Where hops were searched, it then settled, step by step, into any lower minimum that it reaches with its charge kept, either over less than 0.2 eV or, if that minimum is no hop away, by a way no higher than its lowest hop. The film wasn't annealed about it. Only the neutral molecule was searched, whole or split into two hydroxyls. For those, each H in turn was also tried on every O within 6 Å of the chosen one, so they needn't be neighbours. The first starts lay within about 3.5 Å of the chosen O, and were followed wherever they relaxed to. No dispersion correction was added, which would lower a molecule's energy in the film. Its turning and rattling are treated as harmonic vibrations, which is crude in a wide void. A formation energy counts from the free molecule at rest. A site that has no such form, as one that traps nothing, has no value. Two sites that lead to one form count once. The methods share their sites, so they can agree on a difference that is only the sites' scatter. At 30 sites of ten such defects in three compositions, r²SCAN's search was repeated with up to twice the starts and other random shakes. Of their 55 forms, 51 kept their energy within 0.05 eV. The other four differed by 0.3 to 0.5 eV (20 to 35% of r²SCAN's mean gap), two each way, so a search can miss a lower form. In cells four times as large, relaxed again in r²SCAN at the lower cutoff and with no new search, 55 formation energies moved by 0.13 eV, and 39 levels by 0.12 (root mean squares; both about 9% of that gap). Those of charged added O, of two holes and of two trapped electrons moved by up to 0.5. At the same structures, 16 r²SCAN levels differed in VASP by 0.04 eV, and 47 formation energies by 0.08 (root mean squares; 3 and 6% of that gap). No energy or level of this defect in an amorphous film was compared with a measurement, so those and their trends with composition are unchecked. In crystals, the enthalpies of making Zn(OH)₂, GaOOH and In(OH)₃ from their metals' oxides and water vapour were compared with measured ones, at 298 K and with r²SCAN's harmonic modes. HSE06's were 20% off (0.14 eV for each H₂O; a root mean square), within our bar of 0.2 eV, DD-PBE0's 19%, HISS's 18% and r²SCAN's 6%. HSE06's changes between metals were off by 97% of the measured changes (0.2 eV), which misses our bar of 50%, mostly as it binds GaOOH's water too weakly. The other hybrids' were about as far off, and r²SCAN's by 25%."], "members": [{"member": "In:Ga:Zn = 2:1:0, cooled at 10 K/ps", "note": "Over 8 of 8 sites, with a standard error of about 0.14.", "r²SCAN": -1.17, "HSE06": -0.86, "DD-PBE0": -0.89, "HISS": -1.02, "HSE06, relaxed": -0.84}, {"member": "In:Ga:Zn = 2:1:1, cooled at 10 K/ps", "note": "Over 8 of 8 sites, with a standard error of about 0.10.", "r²SCAN": -1.2, "HSE06": -0.9, "DD-PBE0": -0.94, "HISS": -1.08}, {"member": "In:Ga:Zn = 4:2:3, cooled at 10 K/ps", "note": "Over 6 of 6 sites, with a standard error of about 0.14.", "r²SCAN": -1.24, "HSE06": -0.88, "DD-PBE0": -0.91, "HISS": -0.98, "HSE06, relaxed": -0.87}, {"member": "In:Ga:Zn = 2:1:2, cooled at 10 K/ps", "note": "Over 7 of 7 sites, with a standard error of about 0.13.", "r²SCAN": -1.03, "HSE06": -0.75, "DD-PBE0": -0.79, "HISS": -0.93, "HSE06, relaxed": -0.75}, {"member": "In:Ga:Zn = 2:1:3, cooled at 10 K/ps", "note": "Over 7 of 7 sites, with a standard error of about 0.13.", "r²SCAN": -1.21, "HSE06": -0.96, "DD-PBE0": -1.0, "HISS": -1.21, "HSE06, relaxed": -0.95}], "agreement": {"margin": 0.2, "all methods": {"on_each_member's_sign": {"agree": 5, "disagree": 0}, "on_each_pair's_order": {"agree": 0, "disagree": 0, "too_close_to_tell": 10}}, "HSE06 against r²SCAN": {"on_each_member's_sign": {"agree": 5, "disagree": 0}, "on_each_pair's_order": {"agree": 0, "disagree": 0, "too_close_to_tell": 10}, "mean_difference": 0.3, "mean_absolute_difference_as_percent_of_the_mean_size": 25.6, "mean_absolute_difference_in_changes_between_members_as_percent_of_their_mean_size": null}, "DD-PBE0 against r²SCAN": {"on_each_member's_sign": {"agree": 5, "disagree": 0}, "on_each_pair's_order": {"agree": 0, "disagree": 0, "too_close_to_tell": 10}, "mean_difference": 0.264, "mean_absolute_difference_as_percent_of_the_mean_size": 22.6, "mean_absolute_difference_in_changes_between_members_as_percent_of_their_mean_size": null}, "HISS against r²SCAN": {"on_each_member's_sign": {"agree": 5, "disagree": 0}, "on_each_pair's_order": {"agree": 0, "disagree": 0, "too_close_to_tell": 10}, "mean_difference": 0.126, "mean_absolute_difference_as_percent_of_the_mean_size": 10.8, "mean_absolute_difference_in_changes_between_members_as_percent_of_their_mean_size": null}, "HSE06, relaxed against r²SCAN": {"on_each_member's_sign": {"agree": 4, "disagree": 0}, "on_each_pair's_order": {"agree": 0, "disagree": 0, "too_close_to_tell": 6}, "mean_difference": 0.31, "mean_absolute_difference_as_percent_of_the_mean_size": 26.7, "mean_absolute_difference_in_changes_between_members_as_percent_of_their_mean_size": null}}}, {"quantity": "the mean over sites of the formation energy at charge 0, as a whole molecule, in eV", "methods_and_checks": ["Plane-wave PAW DFT in our DFT code, in periodic amorphous cells of about 72 metal atoms that a learned potential quenched and r²SCAN relaxed. r²SCAN found the structures, and the hybrids are single points there. DD-PBE0 has 1/ε∞ of exact exchange, and HISS is a double range-separated hybrid. Each site is an O that was chosen beside its cell's widest void. \"HSE06, relaxed\" is no single point, but has each structure converged again in HSE06. At each charge DFT relaxed starting structures about the site. Where a first round of those gave a form of the wanted sort, with an even number of electrons, a learned potential proposed more. The lowest form of that sort was taken, which needn't be the lowest in the cell. Where hops were searched, it then settled, step by step, into any lower minimum that it reaches with its charge kept, either over less than 0.2 eV or, if that minimum is no hop away, by a way no higher than its lowest hop. The film wasn't annealed about it. Only the neutral molecule was searched, whole or split into two hydroxyls. For those, each H in turn was also tried on every O within 6 Å of the chosen one, so they needn't be neighbours. The first starts lay within about 3.5 Å of the chosen O, and were followed wherever they relaxed to. No dispersion correction was added, which would lower a molecule's energy in the film. Its turning and rattling are treated as harmonic vibrations, which is crude in a wide void. A formation energy counts from the free molecule at rest. A site that has no such form, as one that traps nothing, has no value. Two sites that lead to one form count once. The methods share their sites, so they can agree on a difference that is only the sites' scatter. At 30 sites of ten such defects in three compositions, r²SCAN's search was repeated with up to twice the starts and other random shakes. Of their 55 forms, 51 kept their energy within 0.05 eV. The other four differed by 0.3 to 0.5 eV (20 to 35% of r²SCAN's mean gap), two each way, so a search can miss a lower form. In cells four times as large, relaxed again in r²SCAN at the lower cutoff and with no new search, 55 formation energies moved by 0.13 eV, and 39 levels by 0.12 (root mean squares; both about 9% of that gap). Those of charged added O, of two holes and of two trapped electrons moved by up to 0.5. At the same structures, 16 r²SCAN levels differed in VASP by 0.04 eV, and 47 formation energies by 0.08 (root mean squares; 3 and 6% of that gap). No energy or level of this defect in an amorphous film was compared with a measurement, so those and their trends with composition are unchecked. In crystals, the enthalpies of making Zn(OH)₂, GaOOH and In(OH)₃ from their metals' oxides and water vapour were compared with measured ones, at 298 K and with r²SCAN's harmonic modes. HSE06's were 20% off (0.14 eV for each H₂O; a root mean square), within our bar of 0.2 eV, DD-PBE0's 19%, HISS's 18% and r²SCAN's 6%. HSE06's changes between metals were off by 97% of the measured changes (0.2 eV), which misses our bar of 50%, mostly as it binds GaOOH's water too weakly. The other hybrids' were about as far off, and r²SCAN's by 25%."], "members": [{"member": "In:Ga:Zn = 2:1:0, cooled at 10 K/ps", "note": "Over 8 of 8 sites, with a standard error of about 0.20.", "r²SCAN": -0.58, "HSE06": -0.25, "DD-PBE0": -0.27, "HISS": -0.35}, {"member": "In:Ga:Zn = 2:1:1, cooled at 10 K/ps", "note": "Over 8 of 8 sites, with a standard error of about 0.15.", "r²SCAN": -0.68, "HSE06": -0.38, "DD-PBE0": -0.4, "HISS": -0.48, "HSE06, relaxed": -0.37}, {"member": "In:Ga:Zn = 4:2:3, cooled at 10 K/ps", "note": "Over 6 of 6 sites, with a standard error of about 0.09.", "r²SCAN": -0.65, "HSE06": -0.3, "DD-PBE0": -0.33, "HISS": -0.39, "HSE06, relaxed": -0.3}, {"member": "In:Ga:Zn = 2:1:2, cooled at 10 K/ps", "note": "Over 7 of 7 sites, with a standard error of about 0.10.", "r²SCAN": -0.76, "HSE06": -0.48, "DD-PBE0": -0.51, "HISS": -0.62, "HSE06, relaxed": -0.48}, {"member": "In:Ga:Zn = 2:1:3, cooled at 10 K/ps", "note": "Over 6 of 7 sites, with a standard error of about 0.15.", "r²SCAN": -0.48, "HSE06": -0.17, "DD-PBE0": -0.19, "HISS": -0.28, "HSE06, relaxed": -0.16}], "agreement": {"margin": 0.28, "all methods": {"on_each_member's_sign": {"agree": 3, "disagree": 0, "too_close_to_tell": 2}, "on_each_pair's_order": {"agree": 0, "disagree": 0, "too_close_to_tell": 10}}, "HSE06 against r²SCAN": {"on_each_member's_sign": {"agree": 3, "disagree": 0, "too_close_to_tell": 2}, "on_each_pair's_order": {"agree": 0, "disagree": 0, "too_close_to_tell": 10}, "mean_difference": 0.314, "mean_absolute_difference_as_percent_of_the_mean_size": 49.8, "mean_absolute_difference_in_changes_between_members_as_percent_of_their_mean_size": null}, "DD-PBE0 against r²SCAN": {"on_each_member's_sign": {"agree": 3, "disagree": 0, "too_close_to_tell": 2}, "on_each_pair's_order": {"agree": 0, "disagree": 0, "too_close_to_tell": 10}, "mean_difference": 0.29, "mean_absolute_difference_as_percent_of_the_mean_size": 46.0, "mean_absolute_difference_in_changes_between_members_as_percent_of_their_mean_size": null}, "HISS against r²SCAN": {"on_each_member's_sign": {"agree": 4, "disagree": 0, "too_close_to_tell": 1}, "on_each_pair's_order": {"agree": 0, "disagree": 0, "too_close_to_tell": 10}, "mean_difference": 0.206, "mean_absolute_difference_as_percent_of_the_mean_size": 32.7, "mean_absolute_difference_in_changes_between_members_as_percent_of_their_mean_size": null}, "HSE06, relaxed against r²SCAN": {"on_each_member's_sign": {"agree": 3, "disagree": 0, "too_close_to_tell": 1}, "on_each_pair's_order": {"agree": 0, "disagree": 0, "too_close_to_tell": 6}, "mean_difference": 0.315, "mean_absolute_difference_as_percent_of_the_mean_size": 49.0, "mean_absolute_difference_in_changes_between_members_as_percent_of_their_mean_size": null}}}, {"quantity": "the mean over sites of the energy of the lowest two hydroxyls over the lowest whole molecule's, in eV", "methods_and_checks": ["Plane-wave PAW DFT in our DFT code, in periodic amorphous cells of about 72 metal atoms that a learned potential quenched and r²SCAN relaxed. r²SCAN found the structures, and the hybrids are single points there. DD-PBE0 has 1/ε∞ of exact exchange, and HISS is a double range-separated hybrid. Each site is an O that was chosen beside its cell's widest void. \"HSE06, relaxed\" is no single point, but has each structure converged again in HSE06. At each charge DFT relaxed starting structures about the site. Where a first round of those gave a form of the wanted sort, with an even number of electrons, a learned potential proposed more. The lowest form of that sort was taken, which needn't be the lowest in the cell. Where hops were searched, it then settled, step by step, into any lower minimum that it reaches with its charge kept, either over less than 0.2 eV or, if that minimum is no hop away, by a way no higher than its lowest hop. The film wasn't annealed about it. Only the neutral molecule was searched, whole or split into two hydroxyls. For those, each H in turn was also tried on every O within 6 Å of the chosen one, so they needn't be neighbours. The first starts lay within about 3.5 Å of the chosen O, and were followed wherever they relaxed to. No dispersion correction was added, which would lower a molecule's energy in the film. Its turning and rattling are treated as harmonic vibrations, which is crude in a wide void. A formation energy counts from the free molecule at rest. A site that has no such form, as one that traps nothing, has no value. Two sites that lead to one form count once. The methods share their sites, so they can agree on a difference that is only the sites' scatter. At 30 sites of ten such defects in three compositions, r²SCAN's search was repeated with up to twice the starts and other random shakes. Of their 55 forms, 51 kept their energy within 0.05 eV. The other four differed by 0.3 to 0.5 eV (20 to 35% of r²SCAN's mean gap), two each way, so a search can miss a lower form. In cells four times as large, relaxed again in r²SCAN at the lower cutoff and with no new search, 55 formation energies moved by 0.13 eV, and 39 levels by 0.12 (root mean squares; both about 9% of that gap). Those of charged added O, of two holes and of two trapped electrons moved by up to 0.5. At the same structures, 16 r²SCAN levels differed in VASP by 0.04 eV, and 47 formation energies by 0.08 (root mean squares; 3 and 6% of that gap). No energy or level of this defect in an amorphous film was compared with a measurement, so those and their trends with composition are unchecked. In crystals, the enthalpies of making Zn(OH)₂, GaOOH and In(OH)₃ from their metals' oxides and water vapour were compared with measured ones, at 298 K and with r²SCAN's harmonic modes. HSE06's were 20% off (0.14 eV for each H₂O; a root mean square), within our bar of 0.2 eV, DD-PBE0's 19%, HISS's 18% and r²SCAN's 6%. HSE06's changes between metals were off by 97% of the measured changes (0.2 eV), which misses our bar of 50%, mostly as it binds GaOOH's water too weakly. The other hybrids' were about as far off, and r²SCAN's by 25%."], "members": [{"member": "In:Ga:Zn = 2:1:0, cooled at 10 K/ps", "note": "Over 8 of 8 sites, with a standard error of about 0.14.", "r²SCAN": -0.58, "HSE06": -0.61, "DD-PBE0": -0.61, "HISS": -0.68}, {"member": "In:Ga:Zn = 2:1:1, cooled at 10 K/ps", "note": "Over 8 of 8 sites, with a standard error of about 0.11.", "r²SCAN": -0.52, "HSE06": -0.53, "DD-PBE0": -0.54, "HISS": -0.6}, {"member": "In:Ga:Zn = 4:2:3, cooled at 10 K/ps", "note": "Over 6 of 6 sites, with a standard error of about 0.12.", "r²SCAN": -0.6, "HSE06": -0.58, "DD-PBE0": -0.58, "HISS": -0.59, "HSE06, relaxed": -0.57}, {"member": "In:Ga:Zn = 2:1:2, cooled at 10 K/ps", "note": "Over 7 of 7 sites, with a standard error of about 0.10.", "r²SCAN": -0.28, "HSE06": -0.27, "DD-PBE0": -0.28, "HISS": -0.3, "HSE06, relaxed": -0.27}, {"member": "In:Ga:Zn = 2:1:3, cooled at 10 K/ps", "note": "Over 6 of 7 sites, with a standard error of about 0.23.", "r²SCAN": -0.79, "HSE06": -0.85, "DD-PBE0": -0.86, "HISS": -0.99, "HSE06, relaxed": -0.85}], "agreement": {"margin": 0.32, "all methods": {"on_each_member's_sign": {"agree": 4, "disagree": 0, "too_close_to_tell": 1}, "on_each_pair's_order": {"agree": 1, "disagree": 0, "too_close_to_tell": 9}}, "HSE06 against r²SCAN": {"on_each_member's_sign": {"agree": 4, "disagree": 0, "too_close_to_tell": 1}, "on_each_pair's_order": {"agree": 1, "disagree": 0, "too_close_to_tell": 9}, "mean_difference": -0.014, "mean_absolute_difference_as_percent_of_the_mean_size": 4.7, "mean_absolute_difference_in_changes_between_members_as_percent_of_their_mean_size": null}, "DD-PBE0 against r²SCAN": {"on_each_member's_sign": {"agree": 4, "disagree": 0, "too_close_to_tell": 1}, "on_each_pair's_order": {"agree": 1, "disagree": 0, "too_close_to_tell": 9}, "mean_difference": -0.02, "mean_absolute_difference_as_percent_of_the_mean_size": 5.1, "mean_absolute_difference_in_changes_between_members_as_percent_of_their_mean_size": null}, "HISS against r²SCAN": {"on_each_member's_sign": {"agree": 4, "disagree": 0, "too_close_to_tell": 1}, "on_each_pair's_order": {"agree": 1, "disagree": 0, "too_close_to_tell": 9}, "mean_difference": -0.078, "mean_absolute_difference_as_percent_of_the_mean_size": 14.8, "mean_absolute_difference_in_changes_between_members_as_percent_of_their_mean_size": null}, "HSE06, relaxed against r²SCAN": {"on_each_member's_sign": {"agree": 2, "disagree": 0, "too_close_to_tell": 1}, "on_each_pair's_order": {"agree": 1, "disagree": 0, "too_close_to_tell": 2}, "mean_difference": -0.00667, "mean_absolute_difference_as_percent_of_the_mean_size": 6.0, "mean_absolute_difference_in_changes_between_members_as_percent_of_their_mean_size": 17.6}}}]}